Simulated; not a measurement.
{"formula": "NaMg(SO4)F", "space_group": "C2/c", "property": "orbital make-up of the electronic states", "method": {"name": "r²SCAN, with Löwdin's projections of the states", "program": "our DFT code", "known_error": "In our tests on 61 crystals, our DFT code and VASP agreed within 0.05 eV on a centre and 1 point on a share nine times in ten, but another choice of orbitals often changes a share by 10 to 60% of itself, and typically moves a centre by 0.1 eV, or by 0.3 for an early metal's d and 0.7 for a metal's p."}, "notes": ["Our DFT code projects the states on free atoms' orbitals, made orthogonal by Löwdin's method, and our own script averages over energy, so counts and shares are approximate.", "A shell's centre is the mean energy of the middle 80% of its filled states, over all its element's atoms, and its marks are the means around their 10% and 90% points. Its count includes its share of the bonds, so a formally empty shell has one too.", "What a shell has below the lowest energy that is counted, as in the 2s bands of N, O and F, is left out, so its count can be short.", "Energies are from the valence-band top, and states are counted down to −12 eV. A shell may have gaps between its marks, so its centre is a mean and needn't be a level. Weight in a distant band can pull a mark far out, and the centre too.", "The shares of the highest filled and the lowest empty state are means over any states that are degenerate with them. Those within 0.3 eV can differ, since a flatter band nearby can outweigh that state.", "The remaining notes are on the crystal's structure and ground state.", "The gap in r²SCAN is typically 20 to 30% too narrow, by our tests."], "caution": "Some of these results are doubtful; see the notes after them.", "values": {"filled_shells": {"S 3p": {"electrons_per_atom": 1.2, "centre_eV": -6.0, "lower_mark_eV": -6.5, "upper_mark_eV": -3.8}, "O 2p": {"electrons_per_atom": 5.0, "centre_eV": -2.64, "lower_mark_eV": -6.6, "upper_mark_eV": -0.3}, "F 2p": {"electrons_per_atom": 5.9, "centre_eV": -2.68, "lower_mark_eV": -3.7, "upper_mark_eV": -1.7}}, "shares_within_0.3_eV_of_the_valence_band_top_percent": {"O 2p": 98, "F 2p": 1, "the rest": 1}, "shares_within_0.3_eV_of_the_conduction_band_bottom_percent": {"O 2p": 4, "the rest": 95}, "shares_of_the_highest_filled_state_percent": {"O 2p": 99, "the rest": 1}, "shares_of_the_lowest_empty_state_percent": {"O 2p": 3, "the rest": 97}}, "structure": {"cell": {"a": 6.633, "b": 8.569, "c": 7.043, "beta": 114.13}, "sites": [["Na", "4e", 0, 0.3305, 0.25], ["Mg", "4a", 0, 0, 0], ["S", "4e", 0, 0.677, 0.25], ["O", "8f", 0.0994, 0.2238, 0.638], ["O", "8f", 0.1697, 0.4252, 0.9015], ["F", "4e", 0, 0.0791, 0.25]], "relaxed_in": "r²SCAN", "starting_structure": "a calculated one from the Materials Project"}, "ground_state": {"method": "r²SCAN", "program": "our DFT code", "energy_above_hull_meV_per_atom": 0, "magnetic_order": "none"}, "notes_on_the_results": {"notes": ["The rest of the states lies in shells that aren't named, such as most elements' outer s, or in no orbital, as between the atoms. At the conduction-band bottom it is so large that the named shells are a poor description. Most metals' empty p shells aren't projected on, so their neighbours' counts and shares take in part of that weight."]}, "run_times": {"this_property": ["Our DFT code, r²SCAN single point with density of states (16 atoms, 100 k-points, 1,089-point k-mesh for the density of states): 19 s on 16 vCPUs (AMD EPYC)."]}}